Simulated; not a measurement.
{"series": "addition to dangling bonds, as the site changes (reaction: C₂H₄(g) → C₂H₄*; crystal: 4H-SiC; face: (0001) with bilayer steps; cover of the other sites: H)", "what_changes": "the site", "about": "These values are gathered from the members' own records, and the series may have further members that aren't given here. A pair of members is compared in the methods that have both. The methods disagree on it if two put it in opposite orders, each by more than any stated margin, and it's otherwise too close to tell if one is within that margin. Signs are counted likewise. A percentage is null where the mean size is within the margin. Agreement between methods doesn't show that they're right.", "quantities": [{"quantity": "the barrier from the lowest earlier minimum on the surface to the saddle, in eV", "methods_and_checks": ["Plane-wave PAW DFT on slabs in the DFT code, with no zero-point terms. A learned potential proposed the structures, r²SCAN+rVV10 converged them, and any other method is a single point on those. This sort of step missed our check against measurements. Against the measured activation energy of acetylene's sticking on Si(001), with zero-point terms added and the lowest of our mechanisms, r²SCAN+rVV10 was 0.50 eV too low (311% of its size). On the same structures the error was 0.48 eV (302%) in HSE06-D3(BJ), 0.41 eV (255%) in rev-vdW-DF2, 0.01 eV (6%) in RPBE. An apparent activation energy of sticking is only a rough measure of the saddle's energy from the gas. RPBE has no dispersion term, so can put a state that dispersion binds, as it does a large adsorbed molecule, far too high. The methods' agreement is therefore also counted without it."], "members": [{"member": "at an atom of a step's edge and a top atom bonded to it (bare C and bare Si)", "note": "A path with no barrier was found."}, {"member": "at an atom of a step's edge and the lower terrace's nearest (bare C and bare Si)", "r²SCAN+rVV10": 0.09, "HSE06-D3(BJ)": 0.08, "rev-vdW-DF2": 0.13, "RPBE": 0.38}, {"member": "at two neighbouring atoms of a step's edge (bare C and bare C)", "note": "Its own record lists a doubt.", "r²SCAN+rVV10": 0.3, "HSE06-D3(BJ)": 0.31, "rev-vdW-DF2": 0.29, "RPBE": 0.56, "ωB97M-V": 0.45}], "agreement": {"margin": 0.03, "all methods but RPBE": {"on_each_member's_sign": {"agree": 2, "disagree": 0}, "on_each_pair's_order": {"agree": 1, "disagree": 0}}, "all methods": {"on_each_member's_sign": {"agree": 2, "disagree": 0}, "on_each_pair's_order": {"agree": 1, "disagree": 0}}, "HSE06-D3(BJ) against r²SCAN+rVV10": {"on_each_member's_sign": {"agree": 2, "disagree": 0}, "on_each_pair's_order": {"agree": 1, "disagree": 0}, "mean_difference": 0.0, "mean_absolute_difference_as_percent_of_the_mean_size": 5.1, "mean_absolute_difference_in_changes_between_members_as_percent_of_their_mean_size": 9.5}, "rev-vdW-DF2 against r²SCAN+rVV10": {"on_each_member's_sign": {"agree": 2, "disagree": 0}, "on_each_pair's_order": {"agree": 1, "disagree": 0}, "mean_difference": 0.015, "mean_absolute_difference_as_percent_of_the_mean_size": 12.8, "mean_absolute_difference_in_changes_between_members_as_percent_of_their_mean_size": 23.8}, "RPBE against r²SCAN+rVV10": {"on_each_member's_sign": {"agree": 2, "disagree": 0}, "on_each_pair's_order": {"agree": 1, "disagree": 0}, "mean_difference": 0.275, "mean_absolute_difference_as_percent_of_the_mean_size": 141.0, "mean_absolute_difference_in_changes_between_members_as_percent_of_their_mean_size": 14.3}}}, {"quantity": "the largest rise on the whole way from the reactants to the products, any desorption included, in eV", "methods_and_checks": ["Plane-wave PAW DFT on slabs in the DFT code, with no zero-point terms. A learned potential proposed the structures, r²SCAN+rVV10 converged them, and any other method is a single point on those. This sort of step missed our check against measurements. Against the measured activation energy of acetylene's sticking on Si(001), with zero-point terms added and the lowest of our mechanisms, r²SCAN+rVV10 was 0.50 eV too low (311% of its size). On the same structures the error was 0.48 eV (302%) in HSE06-D3(BJ), 0.41 eV (255%) in rev-vdW-DF2, 0.01 eV (6%) in RPBE. An apparent activation energy of sticking is only a rough measure of the saddle's energy from the gas. RPBE has no dispersion term, so can put a state that dispersion binds, as it does a large adsorbed molecule, far too high. The methods' agreement is therefore also counted without it."], "members": [{"member": "at an atom of a step's edge and a top atom bonded to it (bare C and bare Si)", "note": "No saddle was found.", "r²SCAN+rVV10": 0.0}, {"member": "at an atom of a step's edge and the lower terrace's nearest (bare C and bare Si)", "r²SCAN+rVV10": 0.09, "HSE06-D3(BJ)": 0.08, "rev-vdW-DF2": 0.13, "RPBE": 0.47}, {"member": "at two neighbouring atoms of a step's edge (bare C and bare C)", "note": "Its own record lists a doubt.", "r²SCAN+rVV10": 0.3, "HSE06-D3(BJ)": 0.31, "rev-vdW-DF2": 0.29, "RPBE": 0.71, "ωB97M-V": 0.45}], "agreement": {"margin": 0.03, "all methods but RPBE": {"on_each_member's_sign": {"agree": 2, "disagree": 0}, "on_each_pair's_order": {"agree": 1, "disagree": 0}}, "all methods": {"on_each_member's_sign": {"agree": 2, "disagree": 0}, "on_each_pair's_order": {"agree": 1, "disagree": 0}}, "HSE06-D3(BJ) against r²SCAN+rVV10": {"on_each_member's_sign": {"agree": 2, "disagree": 0}, "on_each_pair's_order": {"agree": 1, "disagree": 0}, "mean_difference": 0.0, "mean_absolute_difference_as_percent_of_the_mean_size": 5.1, "mean_absolute_difference_in_changes_between_members_as_percent_of_their_mean_size": 9.5}, "rev-vdW-DF2 against r²SCAN+rVV10": {"on_each_member's_sign": {"agree": 2, "disagree": 0}, "on_each_pair's_order": {"agree": 1, "disagree": 0}, "mean_difference": 0.015, "mean_absolute_difference_as_percent_of_the_mean_size": 12.8, "mean_absolute_difference_in_changes_between_members_as_percent_of_their_mean_size": 23.8}, "RPBE against r²SCAN+rVV10": {"on_each_member's_sign": {"agree": 2, "disagree": 0}, "on_each_pair's_order": {"agree": 1, "disagree": 0}, "mean_difference": 0.395, "mean_absolute_difference_as_percent_of_the_mean_size": 202.6, "mean_absolute_difference_in_changes_between_members_as_percent_of_their_mean_size": 14.3}}}, {"quantity": "the saddle's energy from the gas, in eV", "methods_and_checks": ["Plane-wave PAW DFT on slabs in the DFT code, with no zero-point terms. A learned potential proposed the structures, r²SCAN+rVV10 converged them, and any other method is a single point on those. This sort of step missed our check against measurements. Against the measured activation energy of acetylene's sticking on Si(001), with zero-point terms added and the lowest of our mechanisms, r²SCAN+rVV10 was 0.50 eV too low (311% of its size). On the same structures the error was 0.48 eV (302%) in HSE06-D3(BJ), 0.41 eV (255%) in rev-vdW-DF2, 0.01 eV (6%) in RPBE. An apparent activation energy of sticking is only a rough measure of the saddle's energy from the gas. RPBE has no dispersion term, so can put a state that dispersion binds, as it does a large adsorbed molecule, far too high. The methods' agreement is therefore also counted without it."], "members": [{"member": "at an atom of a step's edge and a top atom bonded to it (bare C and bare Si)", "note": "A path with no barrier was found."}, {"member": "at an atom of a step's edge and the lower terrace's nearest (bare C and bare Si)", "r²SCAN+rVV10": -0.16, "HSE06-D3(BJ)": -0.23, "rev-vdW-DF2": -0.11, "RPBE": 0.47}, {"member": "at two neighbouring atoms of a step's edge (bare C and bare C)", "note": "Its own record lists a doubt.", "r²SCAN+rVV10": 0.06, "HSE06-D3(BJ)": 0.0, "rev-vdW-DF2": 0.05, "RPBE": 0.71, "ωB97M-V": 0.16}], "agreement": {"margin": 0.03, "all methods but RPBE": {"on_each_member's_sign": {"agree": 1, "disagree": 0, "too_close_to_tell": 1}, "on_each_pair's_order": {"agree": 1, "disagree": 0}}, "all methods": {"on_each_member's_sign": {"agree": 0, "disagree": 1, "too_close_to_tell": 1}, "on_each_pair's_order": {"agree": 1, "disagree": 0}}, "HSE06-D3(BJ) against r²SCAN+rVV10": {"on_each_member's_sign": {"agree": 1, "disagree": 0, "too_close_to_tell": 1}, "on_each_pair's_order": {"agree": 1, "disagree": 0}, "mean_difference": -0.065, "mean_absolute_difference_as_percent_of_the_mean_size": 59.1, "mean_absolute_difference_in_changes_between_members_as_percent_of_their_mean_size": 4.5}, "rev-vdW-DF2 against r²SCAN+rVV10": {"on_each_member's_sign": {"agree": 2, "disagree": 0}, "on_each_pair's_order": {"agree": 1, "disagree": 0}, "mean_difference": 0.02, "mean_absolute_difference_as_percent_of_the_mean_size": 27.3, "mean_absolute_difference_in_changes_between_members_as_percent_of_their_mean_size": 27.3}, "RPBE against r²SCAN+rVV10": {"on_each_member's_sign": {"agree": 1, "disagree": 1}, "on_each_pair's_order": {"agree": 1, "disagree": 0}, "mean_difference": 0.64, "mean_absolute_difference_as_percent_of_the_mean_size": 581.8, "mean_absolute_difference_in_changes_between_members_as_percent_of_their_mean_size": 9.1}}}, {"quantity": "the adsorption energy, in eV", "methods_and_checks": ["Plane-wave PAW DFT on slabs in the DFT code, with no zero-point terms. A learned potential proposed the structures, r²SCAN+rVV10 converged them, and any other method is a single point on those. This sort of step missed our check against measurements. Against the measured activation energy of acetylene's sticking on Si(001), with zero-point terms added and the lowest of our mechanisms, r²SCAN+rVV10 was 0.50 eV too low (311% of its size). On the same structures the error was 0.48 eV (302%) in HSE06-D3(BJ), 0.41 eV (255%) in rev-vdW-DF2, 0.01 eV (6%) in RPBE. An apparent activation energy of sticking is only a rough measure of the saddle's energy from the gas. RPBE has no dispersion term, so can put a state that dispersion binds, as it does a large adsorbed molecule, far too high. The methods' agreement is therefore also counted without it."], "members": [{"member": "at an atom of a step's edge and a top atom bonded to it (bare C and bare Si)", "r²SCAN+rVV10": -0.67, "HSE06-D3(BJ)": -0.74, "rev-vdW-DF2": -0.57, "RPBE": 0.01, "ωB97M-V": -0.7}, {"member": "at an atom of a step's edge and the lower terrace's nearest (bare C and bare Si)", "r²SCAN+rVV10": -0.24, "HSE06-D3(BJ)": -0.31, "rev-vdW-DF2": -0.24, "RPBE": 0.09}, {"member": "at two neighbouring atoms of a step's edge (bare C and bare C)", "note": "Its own record lists a doubt.", "r²SCAN+rVV10": -0.24, "HSE06-D3(BJ)": -0.31, "rev-vdW-DF2": -0.23, "RPBE": 0.14, "ωB97M-V": -0.3}], "agreement": {"margin": 0.03, "all methods but RPBE": {"on_each_member's_sign": {"agree": 3, "disagree": 0}, "on_each_pair's_order": {"agree": 2, "disagree": 0, "too_close_to_tell": 1}}, "all methods": {"on_each_member's_sign": {"agree": 0, "disagree": 2, "too_close_to_tell": 1}, "on_each_pair's_order": {"agree": 2, "disagree": 0, "too_close_to_tell": 1}}, "HSE06-D3(BJ) against r²SCAN+rVV10": {"on_each_member's_sign": {"agree": 3, "disagree": 0}, "on_each_pair's_order": {"agree": 2, "disagree": 0, "too_close_to_tell": 1}, "mean_difference": -0.07, "mean_absolute_difference_as_percent_of_the_mean_size": 18.3, "mean_absolute_difference_in_changes_between_members_as_percent_of_their_mean_size": 0.0}, "rev-vdW-DF2 against r²SCAN+rVV10": {"on_each_member's_sign": {"agree": 3, "disagree": 0}, "on_each_pair's_order": {"agree": 2, "disagree": 0, "too_close_to_tell": 1}, "mean_difference": 0.0367, "mean_absolute_difference_as_percent_of_the_mean_size": 9.6, "mean_absolute_difference_in_changes_between_members_as_percent_of_their_mean_size": 23.3}, "ωB97M-V against r²SCAN+rVV10": {"on_each_member's_sign": {"agree": 2, "disagree": 0}, "on_each_pair's_order": {"agree": 1, "disagree": 0}, "mean_difference": -0.045, "mean_absolute_difference_as_percent_of_the_mean_size": 9.9, "mean_absolute_difference_in_changes_between_members_as_percent_of_their_mean_size": 7.0}, "RPBE against r²SCAN+rVV10": {"on_each_member's_sign": {"agree": 0, "disagree": 2, "too_close_to_tell": 1}, "on_each_pair's_order": {"agree": 2, "disagree": 0, "too_close_to_tell": 1}, "mean_difference": 0.463, "mean_absolute_difference_as_percent_of_the_mean_size": 120.9, "mean_absolute_difference_in_changes_between_members_as_percent_of_their_mean_size": 81.4}}}, {"quantity": "the reaction energy, in eV", "methods_and_checks": ["Plane-wave PAW DFT on slabs in the DFT code, with no zero-point terms. A learned potential proposed the structures, r²SCAN+rVV10 converged them, and any other method is a single point on those. This sort of step missed our check against measurements. Against the measured activation energy of acetylene's sticking on Si(001), with zero-point terms added and the lowest of our mechanisms, r²SCAN+rVV10 was 0.50 eV too low (311% of its size). On the same structures the error was 0.48 eV (302%) in HSE06-D3(BJ), 0.41 eV (255%) in rev-vdW-DF2, 0.01 eV (6%) in RPBE. An apparent activation energy of sticking is only a rough measure of the saddle's energy from the gas. RPBE has no dispersion term, so can put a state that dispersion binds, as it does a large adsorbed molecule, far too high. The methods' agreement is therefore also counted without it."], "members": [{"member": "at an atom of a step's edge and a top atom bonded to it (bare C and bare Si)", "r²SCAN+rVV10": -2.53, "HSE06-D3(BJ)": -2.73, "rev-vdW-DF2": -2.38, "RPBE": -1.66, "ωB97M-V": -2.62}, {"member": "at an atom of a step's edge and the lower terrace's nearest (bare C and bare Si)", "r²SCAN+rVV10": -3.82, "HSE06-D3(BJ)": -4.19, "rev-vdW-DF2": -3.79, "RPBE": -2.84}, {"member": "at two neighbouring atoms of a step's edge (bare C and bare C)", "note": "Its own record lists a doubt.", "r²SCAN+rVV10": -3.06, "HSE06-D3(BJ)": -3.48, "rev-vdW-DF2": -3.24, "RPBE": -2.29, "ωB97M-V": -3.55}], "agreement": {"margin": 0.03, "all methods but RPBE": {"on_each_member's_sign": {"agree": 3, "disagree": 0}, "on_each_pair's_order": {"agree": 3, "disagree": 0}}, "all methods": {"on_each_member's_sign": {"agree": 3, "disagree": 0}, "on_each_pair's_order": {"agree": 3, "disagree": 0}}, "HSE06-D3(BJ) against r²SCAN+rVV10": {"on_each_member's_sign": {"agree": 3, "disagree": 0}, "on_each_pair's_order": {"agree": 3, "disagree": 0}, "mean_difference": -0.33, "mean_absolute_difference_as_percent_of_the_mean_size": 10.5, "mean_absolute_difference_in_changes_between_members_as_percent_of_their_mean_size": 17.1}, "rev-vdW-DF2 against r²SCAN+rVV10": {"on_each_member's_sign": {"agree": 3, "disagree": 0}, "on_each_pair's_order": {"agree": 3, "disagree": 0}, "mean_difference": 0.0, "mean_absolute_difference_as_percent_of_the_mean_size": 3.8, "mean_absolute_difference_in_changes_between_members_as_percent_of_their_mean_size": 25.6}, "ωB97M-V against r²SCAN+rVV10": {"on_each_member's_sign": {"agree": 2, "disagree": 0}, "on_each_pair's_order": {"agree": 1, "disagree": 0}, "mean_difference": -0.29, "mean_absolute_difference_as_percent_of_the_mean_size": 10.4, "mean_absolute_difference_in_changes_between_members_as_percent_of_their_mean_size": 75.5}, "RPBE against r²SCAN+rVV10": {"on_each_member's_sign": {"agree": 3, "disagree": 0}, "on_each_pair's_order": {"agree": 3, "disagree": 0}, "mean_difference": 0.873, "mean_absolute_difference_as_percent_of_the_mean_size": 27.8, "mean_absolute_difference_in_changes_between_members_as_percent_of_their_mean_size": 16.3}}}]}